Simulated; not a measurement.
{"formula": "C17H15ClN2O5", "space_group": "P-1", "property": "Bader charges", "method": {"name": "r²SCAN+rVV10, with Bader's analysis of the density", "program": "our DFT code", "known_error": "In our tests on over 100 crystals, our DFT code's and VASP's mean charges of an element differed by 0.01 e in the median, and by about 0.3 e at most, in perchlorates, where our DFT code's match a calculation with all the electrons."}, "notes": ["Sites are numbered by element in the order of the structure's list, and are given only where an element's atoms differ by 0.05 e or more.", "A Bader charge is not an oxidation state: in a salt it's usually smaller, and in an alloy it also counts how the atoms share the space.", "Our own script averages the atoms' charges, and gives any maximum of the density on a bond between two like atoms of a non-metal or metalloid to those atoms."], "caution": "The crystal's structure or ground state is in some doubt; see the notes after the results.", "values": {"mean_charges_e": {"C": 0.27, "H": 0.07, "O": -0.9, "N": -0.43, "Cl": -0.27}, "charges_of_unlike_sites_e": {"C1": 0.67, "C2": 0.43, "C3": 0.23, "C4": -0.02, "C5": 0.73, "C6": 0.04, "C7": 0.03, "C8": -0.04, "C9": -0.01, "C10": 0.51, "C11": 1.6, "C12": 0.01, "C13": -0.03, "C14": 0.03, "C15": 0.43, "C16": -0.02, "C17": 0.01, "H1": 0.02, "H2": 0.05, "H3": 0.04, "H4": 0.06, "H5": 0.06, "H6": 0.06, "H7": 0.08, "H8": 0.06, "H9": 0.06, "H10": 0.08, "H11": 0.08, "H12": 0.08, "H13": 0.06, "H14": 0.1, "H15": 0.11, "O1": -1.17, "O2": -1.16, "O3": -1.23, "O4": -0.48, "O5": -0.48, "N1": -1.29, "N2": 0.42}, "mean_basin_volumes_Å3": {"C": 9.3, "H": 6.3, "O": 15.2, "N": 11.0, "Cl": 30.8}}, "structure": {"cell": {"a": 6.984, "b": 7.641, "c": 15.925, "alpha": 84.17, "beta": 83.4, "gamma": 66.06}, "sites": [["C", "2i", 0.0648, 0.4158, 0.171], ["C", "2i", 0.065, 0.7145, 0.3366], ["C", "2i", 0.0718, 0.2372, 0.2042], ["C", "2i", 0.0928, 0.509, 0.6131], ["C", "2i", 0.1014, 0.9779, 0.7248], ["C", "2i", 0.0963, 0.3548, 0.415], ["C", "2i", 0.106, 0.798, 0.7661], ["C", "2i", 0.1106, 0.3332, 0.6516], ["C", "2i", 0.1127, 0.1624, 0.4519], ["C", "2i", 0.1356, 0.4353, 0.8332], ["C", "2i", 0.2356, 0.1646, 0.9304], ["C", "2i", 0.2541, 0.5834, 0.367], ["C", "2i", 0.2597, 0.9609, 0.9392], ["C", "2i", 0.2665, 0.4086, 0.4055], ["C", "2i", 0.2661, 0.5726, 0.087], ["C", "2i", 0.3019, 0.6457, 0.7739], ["C", "2i", 0.3156, 0.4672, 0.8071], ["H", "2i", 0.0415, 0.8438, 0.5405], ["H", "2i", 0.1123, 0.9522, 0.9282], ["H", "2i", 0.1778, 0.1303, 0.5135], ["H", "2i", 0.1808, 0.5792, 0.0326], ["H", "2i", 0.2168, 0.0498, 0.4106], ["H", "2i", 0.2288, 0.5456, 0.6049], ["H", "2i", 0.2563, 0.9823, 0.7116], ["H", "2i", 0.2107, 0.7112, 0.1145], ["H", "2i", 0.2606, 0.235, 0.6734], ["H", "2i", 0.3093, 0.9002, 1.0016], ["H", "2i", 0.3889, 0.6213, 0.36], ["H", "2i", 0.3783, 0.8802, 0.8909], ["H", "2i", 0.4331, 0.5242, 0.0675], ["H", "2i", 0.4431, 0.6685, 0.7517], ["H", "2i", 0.4659, 0.3463, 0.8103], ["O", "2i", 0.1532, 0.2498, 0.855], ["O", "2i", 0.2503, 0.4289, 0.1497], ["O", "2i", 0.2754, 0.2505, 0.9803], ["O", "2i", 0.3285, 0.9685, 0.1477], ["O", "2i", 0.3996, 0.0777, 0.2551], ["N", "2i", 0.0691, 0.8845, 0.2962], ["N", "2i", 0.2819, 0.0809, 0.2034], ["Cl", "2i", 0.4962, 0.7499, 0.5563]], "relaxed_in": "r²SCAN+rVV10", "starting_structure": "a measured one from the Crystallography Open Database"}, "ground_state": {"method": "r²SCAN+rVV10", "program": "our DFT code", "energy_above_hull_meV_per_atom": 360, "magnetic_order": "none"}, "notes_on_the_results": {"notes": ["The remaining notes are on the crystal's structure and ground state.", "Its volume ends 9% smaller and its cell's c ends 8% shorter than in the measured structure from which it began. The calculation leaves out thermal and zero-point expansion.", "In our tests on crystals of molecules, so narrow a gap in r²SCAN+rVV10 was typically 25 to 40% narrower than HSE06's, which may itself be too narrow."]}, "run_times": {"this_property": ["Our DFT code, r²SCAN+rVV10 single point with Bader charges (80 atoms, 60 k-points): 72 s on 16 vCPUs (Intel Xeon)."]}}